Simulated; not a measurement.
{"formula": "Yb4Zr3O12", "space_group": "P1", "property": "Bader charges", "method": {"name": "r²SCAN, with Bader's analysis of the density", "program": "our DFT code", "known_error": "In our tests on over 100 crystals, our DFT code's and VASP's mean charges of an element differed by 0.01 e in the median, and by about 0.3 e at most, in perchlorates, where our DFT code's match a calculation with all the electrons."}, "notes": ["A Bader charge is not an oxidation state: in a salt it's usually smaller, and in an alloy it also counts how the atoms share the space.", "Our own script averages the atoms' charges, and gives any maximum of the density on a bond between two like atoms of a non-metal or metalloid to those atoms.", "The values leave out spin–orbit coupling.", "The remaining notes are on the crystal's structure and ground state.", "r²SCAN binds trivalent Yb too weakly, by about 0.6 eV for each Yb atom beyond its usual error, and divalent YbCl₂ by 0.4, in our tests against measurement. It also puts Yb's filled 4f levels too high, which narrows the gap of a compound of divalent Yb or closes it.", "Beside the open 4f shell of trivalent Ce, Eu or Yb, the gap in r²SCAN usually opens at the 4f levels, and was 4 to 8 times too narrow in our tests on five oxides.", "With spin–orbit coupling a gap in r²SCAN is usually too narrow, so it needn't be nearer the real one than the gap without.", "r²SCAN can choose the wrong magnetic order, or give one to a crystal that really has none."], "caution": "The crystal's structure or ground state is in some doubt; see the notes after the results.", "values": {"mean_charges_e": {"Yb": 2.15, "Zr": 2.67, "O": -1.38}, "mean_basin_volumes_Å3": {"Yb": 12.1, "Zr": 10.2, "O": 13.5}}, "structure": {"cell": {"a": 6.32, "b": 6.324, "c": 6.322, "alpha": 98.94, "beta": 99.6, "gamma": 99.3}, "sites": [["Yb", "1a", 0, 0, 0], ["Yb", "1a", 0.0912, 0.5521, 0.253], ["Yb", "1a", 0.5333, 0.2975, 0.1729], ["Yb", "1a", 0.7006, 0.8287, 0.4689], ["Zr", "1a", 0.2527, 0.0811, 0.5531], ["Zr", "1a", 0.3922, 0.6933, 0.8616], ["Zr", "1a", 0.781, 0.3898, 0.7235], ["O", "1a", 0.0739, 0.6012, 0.9019], ["O", "1a", 0.2162, 0.2566, 0.2941], ["O", "1a", 0.3198, 0.7654, 0.5444], ["O", "1a", 0.3366, 0.0099, 0.9305], ["O", "1a", 0.4491, 0.3733, 0.7674], ["O", "1a", 0.4681, 0.6344, 0.1755], ["O", "1a", 0.5721, 0.1267, 0.4635], ["O", "1a", 0.7138, 0.7537, 0.8052], ["O", "1a", 0.8158, 0.5067, 0.4418], ["O", "1a", 0.8189, 0.2784, 0.0282], ["O", "1a", 0.9755, 0.1299, 0.6797], ["O", "1a", 0.9852, 0.8737, 0.2987]], "relaxed_in": "r²SCAN", "starting_structure": "a guess, made by putting other elements into another crystal's structure, and relaxing or resizing it with learned potentials"}, "ground_state": {"method": "r²SCAN", "program": "our DFT code", "energy_above_hull_meV_per_atom": 0, "magnetic_order": "antiferromagnetic", "kind_of_order_is_decided_in_this_method": false}, "notes_on_the_results": {"notes": ["The remaining notes are on the crystal's structure and ground state.", "The magnetic order is undecided, since the lowest states are too close to rank with confidence.", "The ground state's band edges weren't searched for again with spin–orbit coupling, so its gap with that may be too wide."]}, "run_times": {"this_property": ["Our DFT code, r²SCAN single point with Bader charges (38 atoms, 84 k-points, spin-polarised): 12 min on 16 vCPUs (Intel Xeon)."]}}